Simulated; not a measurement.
{"formula": "Ce2CmN3", "space_group": "Immm", "property": "relaxed structure and formation energy", "method": {"name": "r²SCAN", "program": "dft", "known_error": "On compounds of Pa to Cm in our tests, with or without rVV10, it missed over 50 measured formation enthalpies by 0.07 to 0.08 eV per atom and 147 volumes by 2.2% on average."}, "notes": ["DFT took every step of the relaxation. No distortion of lower symmetry was looked for, except any that an order of spins or orbitals brings, so the crystal may be unstable against one.", "The values with spin–orbit coupling rest on a further run, with no atom moved and the spins started along c. All the others leave it out. With Pa to Cm we haven't tested the coupling's effect on the formation energy against measurement, and it can differ much between functionals and between programs.", "The hull is built from a list of measured and predicted phases of these elements, in the same method. Most of those were relaxed by a learned potential and then loosely by DFT, which in a few left the potential's cell as it was.", "In our tests the cohesive energies of Th to Cm missed by up to 1 eV per atom.", "The density takes Cm's mass number as 247.", "The states at the Fermi level are averaged over about 0.1 eV.", "A label such as N1 counts that element's sites, in the structure's order.", "The formation energy is relative to fcc Ce, antiferromagnetic distorted double hcp Cm and N₂ molecules.", "Our list of phases has no other structure of this formula, so none was compared.", "Nearly all the compounds of Cm from which the hull is built are copies of like elements' compounds, so a missing competing phase is likelier than usual.", "r²SCAN leaves the 4f electron of trivalent Ce at the Fermi level, which can make an insulator a metal. A partly filled 4f shell has several states in r²SCAN, and a calculation can end in one that is up to 0.1 eV per atom above the lowest.", "Curium has no stable isotope, so this crystal is radioactive.", "r²SCAN can give a metal moments that are too large, or that the real one lacks, and can choose the wrong order.", "The moment on Ce is the spin alone, without the orbital moment, which opposes the spin and is usually larger."], "caution": "Some of these results are doubtful; see the notes after them.", "values": {"formation_energy_eV_per_atom": -1.654, "energy_above_hull_meV_per_atom": 4, "cohesive_energy_eV_per_atom": 6.0, "band_gap_eV": 0.0, "states_at_fermi_level_per_eV_per_atom": 0.62, "unenhanced_sommerfeld_coefficient_mJ_per_K2_per_mol_of_atoms": 1.45, "density_g_per_cm3": 9.7, "volume_Å3_per_atom": 16.24, "magnetic_order": "antiferromagnetic", "kind_of_order_is_decided_in_this_method": false, "net_moment_μB_per_formula_unit": 0.0, "formation_energy_with_spin_orbit_eV_per_atom": -1.657, "band_gap_with_spin_orbit_eV": 0.0, "states_at_fermi_level_with_spin_orbit_per_eV_per_atom": 0.62, "dimensions_of_bonding": 3, "is_polar": false, "nearest_neighbours_Å": {"Ce–N": 2.52, "Cm–N": 2.54}, "neighbours": {"Ce": "6 N (2 at 2.52, 2 at 2.53 and 2 at 2.54 Å), 7 Ce at 3.58 Å and 5 Cm at 3.58 Å [CeN₆ octahedron]", "Cm": "6 N at 2.54 Å, 2 Cm at 3.58 Å and 10 Ce at 3.58 Å [CmN₆ octahedron]", "N1": "4 Ce at 2.53 Å and 2 Cm at 2.54 Å", "N2": "4 Ce (2 at 2.52 and 2 at 2.54 Å) and 2 Cm at 2.54 Å"}, "lowest_mixture_of_other_formulas": [{"formula": "CeN", "space_group": "Fm-3m", "share_of_atoms": 0.583, "formation_energy_eV_per_atom": -1.7, "structure_is_from": "the Materials Project"}, {"formula": "CeCm4N5", "space_group": "R-3m", "share_of_atoms": 0.417, "formation_energy_eV_per_atom": -1.6, "structure_is_by_analogy": true}], "energy_above_that_mixture_meV_per_atom": 4}, "structure": {"cell": {"a": 3.575, "b": 5.072, "c": 10.746}, "sites": [["Ce", "4i", 0, 0, 0.3334], ["Cm", "2a", 0, 0, 0], ["N", "2d", 0.5, 0, 0.5], ["N", "4j", 0.5, 0, 0.1681]], "relaxed_in": "r²SCAN", "before_relaxation": {"source": "a guess, made by putting other elements into another crystal's structure, with its cell estimated from like compounds, by learned potentials and a fit to DFT's volumes", "space_group": "Immm", "cell": {"a": 3.573, "b": 5.063, "c": 10.717}, "sites": [["Ce", "4i", 0, 0, 0.3335], ["Cm", "2a", 0, 0, 0], ["N", "2d", 0.5, 0, 0.5], ["N", "4j", 0.5, 0, 0.1729]]}}, "notes_on_the_results": {"notes": ["Through its 6 N, Ce shares edges with 7 Ce and 5 Cm, and corners with 4 Ce (Ce–N–Ce 179 to 180°) and 2 Cm. Through its 6 N, Cm shares edges with 10 Ce and 2 Cm, and corners with 4 Ce and 2 Cm (Cm–N–Cm 180°).", "The relaxed crystal is itself among the listed phases, one built by analogy with a form of Ce₂SmN₃.", "The magnetic order is undecided, since the lowest states are too close to rank with confidence."]}, "run_times": {"relaxation_and_ground_state": ["r²SCAN single point, 10 runs (spin-polarised): from 26 s (6 atoms, 120 k-points) to 2.5 min (6 atoms, 960 k-points) on 4 vCPUs (Intel Xeon), summing to 9.5 min.", "r²SCAN single point, 10 runs (spin-polarised): from 23 s (12 atoms, 240 k-points, light settings) to 92 s (12 atoms, 512 k-points) on 16 vCPUs (Intel Xeon), summing to 7.9 min.", "r²SCAN relaxation, 2 runs (spin-polarised): 74 s (6 atoms, 432 k-points, 7 steps) and 3.2 min (12 atoms, 512 k-points, 6 steps) on 16 vCPUs (Intel Xeon).", "r²SCAN single point with band energies (12 atoms, 512 k-points, bands at 282 k-points, spin-polarised): 99 s on 16 vCPUs (Intel Xeon).", "r²SCAN single point with density of states (12 atoms, 108 k-points, 864-point k-mesh for the density of states, spin-polarised): 27 s on 16 vCPUs (Intel Xeon).", "r²SCAN+SOC single point with density of states (12 atoms, 108 k-points, 864-point k-mesh for the density of states): 7.1 min on 16 vCPUs (Intel Xeon).", "Together these used 6.4 vCPU-hours."]}}